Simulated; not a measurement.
{"formula": "FrEuSb", "space_group": "P4/nmm", "property": "band gap", "method": {"name": "HSE06, without phonons or spin–orbit coupling", "program": "our DFT code", "known_error": "In our tests on three rock-salt chalcogenides of divalent europium, HSE06's gap was 1 to 1.5 eV narrower than the measured one, and we have no test on its other compounds."}, "notes": ["The least direct gap is taken within one spin.", "With divalent europium this gap depends on the code: VASP's is usually about 0.3 eV narrower than our DFT code's.", "HSE06 with spin–orbit coupling isn't set up here for magnets.", "Spin–orbit coupling, which is left out, may change this gap.", "The remaining notes are on the crystal's structure and ground state.", "Nearly all the compounds of Fr from which the hull is built are copies of like elements' compounds, so a missing competing phase is likelier than usual.", "r²SCAN can make the volume of a compound of divalent Eu 5% too small.", "r²SCAN puts europium's filled 4f states too high, so the real gap may be much wider than r²SCAN's.", "The ground state's two gaps alone don't show whether spin–orbit coupling has inverted the bands.", "r²SCAN+rVV10 can choose the wrong magnetic order, or give one to a crystal that really has none."], "structure": {"origin_choice": 2, "cell": {"a": 5.565, "c": 8.91}, "sites": [["Fr", "2c", 0.25, 0.25, 0.3685], ["Eu", "2a", 0.75, 0.25, 0], ["Sb", "2c", 0.25, 0.25, 0.8089]], "relaxed_in": "r²SCAN+rVV10", "starting_structure": "a guess, made by putting other elements into another crystal's structure, with its cell estimated from like compounds, by learned potentials and a fit to DFT's volumes"}, "values": {"band_gap_eV": 1.54, "gap_type": "indirect", "valence_top_at": "M", "conduction_bottom_at": "Γ", "least_direct_gap_eV": 1.67, "least_direct_gap_at": "M", "band_gap_with_spin_orbit_eV": null}, "ground_state": {"method": "r²SCAN+rVV10", "program": "our DFT code", "energy_above_hull_meV_per_atom": 0, "band_gap_eV": 0.39, "band_gap_with_spin_orbit_eV": 0.16, "magnetic_order": "ferromagnetic"}, "notes_on_the_results": {"notes": ["Both edges belong to the majority spin."]}, "run_times": {"this_property": ["Our DFT code, HSE06 single point with band energies (6 atoms, 32 k-points, bands at 1 k-point, spin-polarised): 29 s on 32 vCPUs (Intel Xeon)."]}}